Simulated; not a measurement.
{"formula": "Pu2HBr3", "space_group": "C2/m", "property": "band gap", "method": {"name": "HSE06, without phonons or spin–orbit coupling", "program": "dft", "known_error": "We have no test on such magnets, and in our tests on four magnetic dioxides of actinides HSE06 missed the measured gap by 0.3 eV on average."}, "notes": ["Whether the gap is direct is judged in the zone of the magnetic cell, which is twice as large as the crystal's primitive cell and folds its bands.", "HSE06 with spin–orbit coupling isn't set up here for magnets.", "Spin–orbit coupling, which is left out, splits a partly filled f shell, and may change this gap markedly.", "The remaining notes are on the crystal's structure and ground state.", "A partly filled 5f shell has several states in r²SCAN, and a calculation can end in one that is up to 0.1 eV per atom above the lowest, with another gap and another ranking of the magnetic orders. In our tests, r²SCAN's volumes for metals with moments on plutonium ran from 6% too small to 10% too large.", "The ground state's moments on plutonium are the spins alone, without the orbital moments that spin–orbit coupling brings. The real moments on plutonium, and their order, may be quite different, and in many such metals they vanish.", "DFT can miss strong correlation in the 5f bands of plutonium, so the real states at the Fermi level may be quite different.", "Without a U, r²SCAN+rVV10 can turn an insulating oxide or halide with moments into a metal.", "r²SCAN+rVV10 can give a metal moments that are too large, or that the real one lacks, and can choose the wrong order."], "caution": "The crystal's structure or ground state is in some doubt; see the notes after the results.", "values": {"band_gap_eV": 0.16, "gap_type": "direct", "least_direct_gap_eV": 0.16, "band_gap_with_spin_orbit_eV": null}, "structure": {"cell": {"a": 15.894, "b": 4.113, "c": 10.732, "beta": 115.84}, "sites": [["Pu", "4i", 0.085, 0, 0.4529], ["Pu", "4i", 0.3616, 0, 0.1975], ["H", "4i", 0.0822, 0, 0.674], ["Br", "4i", 0.1522, 0, 0.0121], ["Br", "4i", 0.2691, 0, 0.3807], ["Br", "4i", 0.4454, 0, 0.7664]], "relaxed_in": "r²SCAN+rVV10", "starting_structure": "a calculated one from the Alexandria database"}, "ground_state": {"method": "r²SCAN+rVV10", "program": "dft", "energy_above_hull_meV_per_atom": 34, "band_gap_eV": 0.0, "band_gap_with_spin_orbit_eV": 0.0, "magnetic_order": "antiferromagnetic"}, "notes_on_the_results": {"notes": ["The remaining notes are on the crystal's structure and ground state.", "In its magnetic order, a distortion strains the crystal by up to 1.5% and shifts atoms by up to 0.06 Å, which is averaged out in the structure that is given."]}, "run_times": {"this_property": ["HSE06 single point with band energies, 3 runs (24 atoms, 18 k-points, spin-polarised): from 42 min to 60 min (both of those: bands at 9 k-points) on 32 vCPUs (Intel Xeon), summing to 2.6 h.", "PBEsol+U single point, 2 runs (24 atoms, 8 k-points, spin-polarised): 62 s to 5.7 min each on 4 vCPUs (Intel Xeon).", "PBEsol+U search for the lowest filling of the orbitals (24 atoms, 8 k-points, spin-polarised, light settings): 8.3 min on 4 vCPUs (Intel Xeon).", "HSE06 single point with band energies, with its SCF unconverged (24 atoms, 18 k-points, bands at 9 k-points, spin-polarised): 4.0 min on 32 vCPUs (Intel Xeon).", "Together these used 85 vCPU-hours."]}}